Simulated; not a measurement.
{"formula": "Ga8SbAs7", "space_group": "F-43m", "property": "surface energy and band edges", "of": {"face": "(3 1 1)", "terminations": ["SbAs3, with 4 Ga at 0.44 Å beneath it as cut", "4 Ga, with 4 As at 0.43 Å beneath it as cut"]}, "method": {"name": "r²SCAN on a slab", "program": "dft"}, "notes": ["The cut breaks 9.2 Ga–As (2.45 to 2.48 Å) and 1.8 Ga–Sb (2.57 Å) bonds per nm², for the two new faces together.", "The slab's two sides differ, so its energy and stress are their means, and any pair of numbers is in the order of the terminations.", "The slab is bare and stoichiometric. A learned potential (PET-OMat) chose its cut.", "The values leave out spin–orbit coupling.", "The remaining notes are on the crystal's structure and ground state.", "With spin–orbit coupling a gap in r²SCAN is usually too narrow, so it needn't be nearer the real one than the gap without."], "caution": "Some of these results are doubtful; see the notes after them.", "structure": {"cell": {"a": 11.455}, "sites": [["Ga", "16e", 0.1295, 0.1295, 0.1295], ["Ga", "16e", 0.6247, 0.6247, 0.6247], ["Sb", "4a", 0, 0, 0], ["As", "4b", 0.5, 0.5, 0.5], ["As", "24g", 0.0001, 0.25, 0.25]], "relaxed_in": "r²SCAN", "starting_structure": "an ordered model of a disordered alloy, made by putting other elements into a structure from the Materials Project or the Crystallography Open Database and relaxing it with the learned potential PET-OMat", "slab": {"atoms": 80, "thickness_A": 17.3, "surface_cell": {"a": 8.1, "b": 14.03, "gamma": 106.8}}}, "values": {"mean_surface_energy_J_per_m2": null, "ionisation_energy_eV": null, "electron_affinity_eV": null}, "ground_state": {"method": "r²SCAN", "program": "dft", "energy_above_hull_meV_per_atom": 18, "magnetic_order": "none"}, "notes_on_the_results": {"notes": ["As cut, the slab has an electric field inside, from a polar cut or from charge that passes between its sides, and it wasn't relaxed. Another termination of this face needn't have one. Such a field tilts a slab's levels, and makes its energy depend on its thickness. So its figures are unreliable, and none is given as a value.", "The remaining notes are on the crystal's structure and ground state.", "Without spin–orbit coupling, a narrow gap in r²SCAN of a compound of Sb, Te, Hg or Tl can be too wide as well as too narrow."], "on_the_method": {"known_error": "None applies, since it gives no value."}}, "run_times": {"this_property": ["The learned potential PET-OMat, first guess at the structure, which DFT may not use (16 atoms): 13 s on 4 vCPUs (AMD EPYC).", "The learned potential PET-OMat, screening and relaxations of candidate slabs, 5 runs (at most 128 atoms): from 61 s (1 face) to 2.0 min (7 faces) on 16 vCPUs, summing to 7.2 min.", "r²SCAN single point, 28 runs: from 17 s (48 atoms, 4 k-points, cell with vacuum) to 7.2 min (96 atoms, 28 k-points, cell with vacuum) on 16 vCPUs, summing to 65 min.", "r²SCAN single point, 5 runs: from 36 s (32 atoms, 4 k-points, cell with vacuum) to 80 s (32 atoms, 40 k-points) on 4 vCPUs (AMD EPYC), summing to 4.1 min.", "r²SCAN single point (160 atoms, 16 k-points, cell with vacuum): 13 min on 32 vCPUs (Intel Xeon).", "r²SCAN relaxation in a fixed cell, 4 runs (cell with vacuum): from 50 s (48 atoms, 6 k-points, 5 steps) to 80 s (48 atoms, 9 k-points, 10 steps) on 16 vCPUs, summing to 4.4 min.", "r²SCAN single point with band energies, 2 runs (cell with vacuum): 97 s (48 atoms, 16 k-points, bands at 16 k-points) and 3.2 min (80 atoms, 12 k-points, bands at 14 k-points) on 16 vCPUs (AMD EPYC).", "r²SCAN single point with band energies (16 atoms, 4×4×4 k-mesh, bands at 1 k-point): 11 s on 4 vCPUs (AMD EPYC).", "HSE06 single point (16 atoms, 4×4×4 k-mesh): 40 s on 16 vCPUs (AMD EPYC).", "HSE06 single point, 2 runs (4 k-points, cell with vacuum): 16 min (32 atoms) and 41 min (48 atoms) on 16 vCPUs (AMD EPYC).", "Together these used 44 vCPU-hours.", "These runs were for 9 cuts of its faces together."]}}